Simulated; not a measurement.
{"formula": "CuSCN", "space_group": "P6_3mc", "property": "dielectric response", "method": {"name": "r²SCAN perturbation theory, at 0 K", "program": "dft", "known_error": "In our tests against measurements, in r²SCAN, electronic permittivities under 5, in transition metals' compounds, were typically 10% off (4 crystals), and static ones under 20 were 4% off (85, mostly measured at room temperature)."}, "notes": ["Our six compounds of Cu had electronic permittivities 15 to 38% too high.", "The indices and the reflectance, at normal incidence, hold well below the gap and above the vibrations, and the polarisability is by Clausius and Mossotti's relation. A single permittivity is a mean over directions, and the single index and the reflectance follow from the mean electronic permittivity. The principal indices are listed lowest first, and the birefringence is their spread.", "Tensors have x along a and y in the plane of a and b, and a Born tensor is that of the atom at its site's listed position, with a row for each direction of the field.", "The listed frequencies are harmonic, at Γ and transverse, with each degenerate set given once. Stability away from Γ wasn't calculated.", "The static permittivity is for a cell that keeps its shape, so it leaves out any part from a piezoelectric strain.", "The remaining notes are on the crystal's structure and ground state.", "r²SCAN puts Cu's and Ag's filled d levels too high, so such a compound's gap is typically 0.6 to 1.1 eV too narrow, and can close."], "caution": "Some of these results are doubtful; see the notes after them.", "structure": {"cell": {"a": 3.789, "c": 10.915}, "sites": [["Cu", "2b", "1/3", "2/3", 0], ["C", "2b", "1/3", "2/3", 0.2793], ["N", "2b", "1/3", "2/3", 0.1726], ["S", "2b", "1/3", "2/3", 0.4315]], "relaxed_in": "r²SCAN", "starting_structure": "a calculated one from the Materials Project"}, "values": {"static_permittivity": 5.3, "electronic_permittivity": 4.59, "ionic_permittivity": 0.71, "refractive_index": 2.14, "principal_refractive_indices": [1.938, 1.938, 2.5], "birefringence": 0.563, "reflectance_below_the_gap": 0.132, "electronic_polarisability_Å3_per_formula_unit": 8.82, "static_permittivity_tensor": [[4.76, 0, 0], [0, 4.76, 0], [0, 0, 6.39]], "electronic_permittivity_tensor": [[3.75, 0, 0], [0, 3.75, 0], [0, 0, 6.25]], "born_charges_e": [{"site": "Cu", "mean": 0.55, "tensor": [[0.69, 0, 0], [0, 0.69, 0], [0, 0, 0.27]]}, {"site": "C", "mean": 0.39, "tensor": [[-0.3, 0, 0], [0, -0.3, 0], [0, 0, 1.77]]}, {"site": "N", "mean": -0.54, "tensor": [[-0.29, 0, 0], [0, -0.29, 0], [0, 0, -1.05]]}, {"site": "S", "mean": -0.4, "tensor": [[-0.1, 0, 0], [0, -0.1, 0], [0, 0, -1.0]]}], "infrared_active_frequencies_cm-1": [120, 205, 276, 426, 782, 2197], "permittivity_that_each_adds": [0.66, 0.01, 0.02, 0.0, 0.01, 0.02], "other_optical_frequencies_cm-1": [26, 145, 160, 188, 298, 420, 771, 2204], "highest_polar_longitudinal_frequency_cm-1": 2206}, "measured": ["Measured on CuCSN (3-layer polytype, R3m): highest zone-centre phonon 2173 cm⁻¹ (powder, Raman)."], "ground_state": {"method": "r²SCAN", "program": "dft", "energy_above_hull_meV_per_atom": 286, "magnetic_order": "none"}, "notes_on_the_results": {"notes": ["The k-mesh may be coarse for the vibrations. It wasn't refined further, since a small error in their forces would change the static permittivity by under 4%.", "Of the 0.71 that the ions add to the mean permittivity, 0.66 comes from the vibration at 120 cm⁻¹ (kinetic energy 50% N, 30% Cu and 20% C). The polar vibrations' mean frequency, weighted by what each adds and taken over inverse squares, is 124 cm⁻¹.", "The lowest optical vibration's kinetic energy is 68% Cu and 29% S, and the highest one's 58% C and 41% N."]}, "run_times": {"this_property": ["r²SCAN DFPT Γ-point phonons, permittivity and Born charges with their ground state (8 atoms, 147 k-points, further k-points of its own for the field's response): 1.9 min on 4 vCPUs (Intel Xeon Platinum 8259CL)."]}}